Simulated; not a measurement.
{"formula": "Rb2NaMnF6", "space_group": "I4/mmm", "property": "infrared spectrum", "method": {"name": "r²SCAN+U (U = 1.7 eV on Mn), from the harmonic vibrations at Γ and the Born charges, with those charges from Berry phases, and with the electronic permittivity in HSE06", "program": "dft", "known_error": "In our tests of r²SCAN on 200 measured infrared and Raman lines of 41 crystals, half of the frequencies were within 1.6% and nine in ten within 7%, soft ones worst, but no intensity was compared with a measurement; none of those tests was on a magnet."}, "notes": ["In our tests HSE06's electronic permittivity was 5% below the measured one in MnO, and 7 to 25% below PBEsol+U's in four oxides.", "By symmetry, the optical modes are 2A1g + 2B1g + B2g + 3Eg, seen in Raman spectra alone; 4A2u + 5Eu, seen in infrared spectra alone; and A2g + B1u, seen in neither.", "Only a few kinds of bond are examined in naming a mode's motion, so it may also stretch others.", "The lines are at their harmonic, transverse frequencies. Stability away from Γ wasn't calculated. Intensities are areas, averaged over directions and for a mole of the formula as it's written. A relative one has the largest as 100, and is null where symmetry forbids the line. Brackets give the direction of the field that is absorbed. Only the main shares of the kinetic energy are given.", "The remaining notes are on the crystal's structure and ground state.", "In our tests on five chlorides and bromides, the gap in r²SCAN with a U was up to 1.5 eV too narrow. We have tested no fluoride, whose gap may be several eV too narrow.", "r²SCAN+U can choose the wrong magnetic order, or give one to a crystal that really has none."], "caution": "The crystal's structure or ground state is in some doubt; see the notes after the results.", "structure": {"cell": {"a": 5.879, "c": 8.704}, "sites": [["Rb", "4d", 0, 0.5, 0.25], ["Na", "2a", 0, 0, 0], ["Mn", "2b", 0, 0, 0.5], ["F", "4e", 0, 0, 0.2587], ["F", "8h", 0.2747, 0.2747, 0]], "relaxed_in": "r²SCAN+U (U = 1.7 eV on Mn)", "starting_structure": "a measured one from the Crystallography Open Database"}, "values": {"infrared_active_lines": 9, "strongest_line_cm-1": 554, "its_intensity_km_per_mol": 807, "total_intensity_km_per_mol": 1901, "highest_polar_longitudinal_frequency_cm-1": 614, "lines": [{"frequency_cm-1": 80, "symmetry": "A2g", "relative_intensity": null, "raman_active": false, "kinetic_energy": "F 100%", "motion": "turns MnF₆ groups"}, {"frequency_cm-1": 89, "symmetry": "B1g", "relative_intensity": null, "raman_active": true, "kinetic_energy": "Rb 100%"}, {"frequency_cm-1": 92, "symmetry": "Eg", "relative_intensity": null, "raman_active": true, "kinetic_energy": "Rb 70%, F 30%"}, {"frequency_cm-1": 99, "symmetry": "Eg", "relative_intensity": null, "raman_active": true, "kinetic_energy": "F 70%, Rb 30%", "motion": "turns MnF₆ groups"}, {"frequency_cm-1": 109, "symmetry": "Eu (⊥ c)", "relative_intensity": 16, "raman_active": false, "kinetic_energy": "Rb 52%, F 28%"}, {"frequency_cm-1": 111, "symmetry": "A2u (∥ c)", "relative_intensity": 9, "raman_active": false, "kinetic_energy": "Rb 53%, F 30%"}, {"frequency_cm-1": 172, "symmetry": "Eu (⊥ c)", "relative_intensity": 11, "raman_active": false, "kinetic_energy": "F 97%", "motion": "bends MnF₆ groups"}, {"frequency_cm-1": 184, "symmetry": "B1u", "relative_intensity": null, "raman_active": false, "kinetic_energy": "F 100%", "motion": "bends MnF₆ groups"}, {"frequency_cm-1": 212, "symmetry": "Eu (⊥ c)", "relative_intensity": 34, "raman_active": false, "kinetic_energy": "Na 81%, F 19%"}, {"frequency_cm-1": 223, "symmetry": "A2u (∥ c)", "relative_intensity": 14, "raman_active": false, "kinetic_energy": "Na 75%, F 25%"}, {"frequency_cm-1": 232, "symmetry": "Eg", "relative_intensity": null, "raman_active": true, "kinetic_energy": "F 100%", "motion": "bends MnF₆ groups"}, {"frequency_cm-1": 268, "symmetry": "B2g", "relative_intensity": null, "raman_active": true, "kinetic_energy": "F 100%", "motion": "stretches Mn–F antisymmetrically"}, {"frequency_cm-1": 277, "symmetry": "B1g", "relative_intensity": null, "raman_active": true, "kinetic_energy": "F 100%", "motion": "bends MnF₆ groups"}, {"frequency_cm-1": 285, "symmetry": "Eu (⊥ c)", "relative_intensity": 4, "raman_active": false, "kinetic_energy": "F 65%, Mn 27%", "motion": "bends MnF₆ groups"}, {"frequency_cm-1": 287, "symmetry": "A2u (∥ c)", "relative_intensity": 12, "raman_active": false, "kinetic_energy": "Mn 55%, F 34%", "motion": "bends MnF₆ groups"}, {"frequency_cm-1": 322, "symmetry": "A1g", "relative_intensity": null, "raman_active": true, "kinetic_energy": "F 100%", "motion": "stretches Mn–F antisymmetrically"}, {"frequency_cm-1": 356, "symmetry": "A2u (∥ c)", "relative_intensity": 35, "raman_active": false, "kinetic_energy": "F 79%, Mn 17%", "motion": "stretches Mn–F antisymmetrically"}, {"frequency_cm-1": 539, "symmetry": "A1g", "relative_intensity": null, "raman_active": true, "kinetic_energy": "F 100%", "motion": "stretches Mn–F symmetrically"}, {"frequency_cm-1": 554, "symmetry": "Eu (⊥ c)", "relative_intensity": 100, "raman_active": false, "kinetic_energy": "F 59%, Mn 41%", "motion": "stretches Mn–F antisymmetrically"}]}, "ground_state": {"method": "r²SCAN+U", "program": "dft", "energy_above_hull_meV_per_atom": 0, "magnetic_order": "ferromagnetic", "kind_of_order_is_decided_in_this_method": false}, "notes_on_the_results": {"notes": ["The Born charges, as means over directions and each element's atoms, are 1.23 for Rb, 1.20 for Na, 2.84 for Mn and −1.08 for F. A line's dipole needn't follow from the mean Born charges, since their principal values run from −1.58 to −0.74 for F.", "The remaining notes are on the crystal's structure and ground state.", "The magnetic order is undecided, since the lowest states are too close to rank with confidence.", "The gap depends on the order: in r²SCAN+U and on the same k-points, another state, with opposed spins and no net moment, has a gap that is 0.16 eV wider."]}, "run_times": {"this_property": ["r²SCAN+U finite-difference Γ-point phonons with their ground state (10 atoms, 5×5×5 k-mesh, spin-polarised): 5.5 min on 4 vCPUs (Intel Xeon 6975P-C).", "r²SCAN+U single point with Berry-phase polarisation, 13 runs (10 atoms, 5×5×5 k-mesh, spin-polarised): 28 to 73 s each on 4 vCPUs (AMD EPYC), summing to 12 min.", "HSE06 single point (10 atoms, 3×3×3 k-mesh, spin-polarised): 23 s on 16 vCPUs (Intel Xeon).", "HSE06 DFPT permittivity and Born charges with their ground state (10 atoms, 3×3×3 k-mesh, spin-polarised): 99 s on 16 vCPUs (AMD EPYC).", "Together these used 1.7 vCPU-hours."]}}